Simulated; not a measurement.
{"formula": "Au3Zn4Ga", "space_group": "P4/mmm", "property": "plasma frequency and Fermi velocity", "method": {"name": "r²SCAN", "program": "The DFT code and BoltzTraP2 26.3.1", "known_error": "In our tests on 28 metals, its plasma frequencies missed the measured ones by 13% in the median and were mostly too high, most of all in the magnets Fe and FeSn, at 1.7 and 2.6 times the measured."}, "notes": ["BoltzTraP2 interpolated the bands from 1020 irreducible k-points. The sums over the Fermi surface are at 300 K, without spin–orbit coupling. The plasma frequency is Drude's, unscreened. All electrons are taken to have one mean free path λ, which isn't calculated. Correlations that make electrons heavier are left out."], "values": {"plasma_frequency_eV": 7.36, "rms_fermi_velocity_1e5_m_per_s": 11.7, "resistivity_times_mean_free_path_1e-16_ohm_m2": 11.2, "lowest_plasma_frequency_eV": 5.93, "highest_plasma_frequency_eV": 7.98, "resistivity_times_mean_free_path_along_best_axis_1e-16_ohm_m2": 9.84, "resistivity_times_mean_free_path_along_worst_axis_1e-16_ohm_m2": 15.6}, "structure": {"cell": {"a": 3.367, "c": 11.075}, "sites": [["Au", "1a", 0, 0, 0], ["Au", "2g", 0, 0, 0.2573], ["Zn", "2h", 0.5, 0.5, 0.1271], ["Zn", "2h", 0.5, 0.5, 0.3776], ["Ga", "1b", 0, 0, 0.5]], "relaxed_in": "r²SCAN", "starting_structure": "a calculated one from the Alexandria database"}, "ground_state": {"method": "r²SCAN", "program": "dft", "energy_above_hull_meV_per_atom": 64, "magnetic_order": "none"}, "notes_on_the_results": {"notes": ["The plasma frequency is 7.98 eV in the ab plane and 5.93 along c, with a root mean square of 7.36. On their own k-mesh, these sums have 0.24 states per eV and atom at the Fermi level.", "The resistivity times λ is 9.84 × 10⁻¹⁶ Ω m² in the ab plane and 15.6 along c, with a harmonic mean of 11.2."]}, "run_times": {"this_property": ["r²SCAN single point with band energies, 2 runs (8 atoms, 384 k-points): 13 s (bands at 72 k-points) and 14 s (bands at 164 k-points) on 4 vCPUs (AMD EPYC).", "r²SCAN single point with band energies, 5 runs (8 atoms, 384 k-points): from 9 s (bands at 385 k-points) to 17 s (bands at 320 k-points) on 16 vCPUs, summing to 69 s.", "BoltzTraP2, band interpolation and Boltzmann transport, 4 runs (8 atoms, 5 bands): from 9 s (72 irreducible k-points) to 17 s (1,020 irreducible k-points) on 4 vCPUs (AMD EPYC), summing to 47 s.", "Together these used 23 vCPU-minutes."]}}